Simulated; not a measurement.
{"formula": "TiVGa2", "space_group": "P4/mmm", "property": "optical response and colour of a metal", "method": {"name": "r²SCAN", "program": "dft", "known_error": "In our tests on 21 metals, its reflectance near 633 nm missed the measured one by 4 percentage points in the median, but by 19 to 28 in copper, TiN and AuAl₂, and in an earlier test by 38 in VN."}, "notes": ["The spectrum is that of independent particles, without local fields or spin–orbit coupling. The free electrons' damping isn't calculated, but taken as 0.1 eV. The transitions between bands are smeared by 0.1 eV, and their lifetimes, which would smooth peaks and dips, are left out.", "A reflectance is a flat surface's at normal incidence, and the colour is that of its mirror reflection in daylight. They and ε are means over polarisations. The film is free-standing and has that mean ε, and the sunlight is AM1.5G. The sphere is far smaller than the wavelength, and a value for a range is a mean over photon energy.", "These are the figures of the magnetic order that is given, and can change much with that order. The plasma energy and colour can be far off if the moments are false.", "The lowest plasmon is taken as the first energy at which ε₁ rises through zero with an ε₂ under 2, or under 5 if that zero is sharp. The strongest peak of energy loss can lie far higher. Over 8 eV ε₁ often grazes zero, so the plasmon can be many eV wide, and another zero could have counted. Its energy hasn't been tested against measurement."], "caution": "The crystal's structure or ground state is in some doubt; see the notes after the results.", "values": {"unscreened_plasma_energy_of_free_electrons_eV": 3.7, "least_unscreened_plasma_energy_over_polarisations_eV": 3.44, "polarisation_of_plasmon_and_onset": "along c", "lowest_plasmon_eV": 15.89, "interband_onset_eV": null, "reflectance_percent": {"450 nm": 48, "550 nm": 48, "633 nm": 49, "650 nm": 49}, "permittivity_at_633_nm": {"ε1": 4.6, "ε2": 18}, "interband_ε2": {"0.5 eV": 41, "0.75 eV": 33, "1 eV": 35, "1.25 eV": 24, "1.5 eV": 22, "2 eV": 18, "3 eV": 14, "5 eV": 10}, "colour_CIELAB": {"L*": 75, "a*": 0, "b*": 1, "C*": 1}, "sunlight_absorbed_by_an_opaque_piece_percent": 47, "daylight_through_a_10_nm_film_percent": 25, "width_of_hyperbolic_range_eV": 0.0, "absorption_of_a_small_sphere_in_water_um2_per_um3": {"400 to 700 nm": 14, "700 to 1350 nm": 5.7}, "mean_interband_ε2_from_800_to_2500_nm": 30}, "structure": {"cell": {"a": 2.749, "c": 7.869}, "sites": [["Ti", "1a", 0, 0, 0], ["V", "1b", 0, 0, 0.5], ["Ga", "2h", 0.5, 0.5, 0.2553]], "relaxed_in": "r²SCAN", "starting_structure": "a calculated one from the Alexandria database"}, "ground_state": {"method": "r²SCAN", "program": "dft", "energy_above_hull_meV_per_atom": 17, "magnetic_order": "antiferromagnetic"}, "notes_on_the_results": {"notes": ["The free electrons' plasma energy is 3.70 eV (3.4 across c and 4.2 along c). The plasmon is given for light polarised along c, where the crystal conducts best. That polarisation's ε₁ first rises through zero at 0.76 eV, but with an ε₂ of 29 that is too damped to count as a plasmon. The lowest zero that is sharp, or has little loss, is the plasmon at 15.89 eV.", "Up to 8 eV, the mean ε₂ of the transitions between bands has a local peak of 16 at 5.8 eV. For light polarised along c, the ε₂ of the transitions between bands is already over 1 at 0.3 eV, the lowest energy that is looked at, so no onset is given. A clear window, in which it stays under 1 just above the plasmon, is looked for only where the plasmon lies under 5 eV.", "Between 0.5 and 5 eV, a small sphere of it in water absorbs with its most prominent peak at 4.77 eV, where its cross-section for each volume is 42 μm² per μm³ and ε is 0.32 + 8.4i for the polarisation that absorbs most. The sphere's plasmon needs ε₁ near −3.5 and a small ε₂.", "From 4.48 eV to 4.73 eV, ε₁ is negative for one polarisation and positive for another, and that is the widest of several such stretches. But to count as hyperbolic it has to be larger in size than ε₂ in both, and no such range is 0.05 eV wide. Within that stretch it comes nearest at 4.60 eV, where ε is 0.86 + 12i across c and −0.43 + 9.9i along c.", "The remaining notes are on the crystal's structure and ground state.", "Another structure of this formula, one from Alexandria in space group P4/mmm too but with its atoms arranged differently, lies 14 meV per atom below the crystal.", "Only some starts reach its moments, and DFT often gives such a metal moments that the real one lacks, so this one's may not be real."]}, "run_times": {"this_property": ["r²SCAN single point with independent-particle optics (8 atoms, 810 k-points, 405-point k-mesh for the optics, 110 bands, k·p interpolation between the k-points, spin-polarised): 83 s on 4 vCPUs (AMD EPYC)."]}}